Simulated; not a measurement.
{"formula": "SrMg3GeN4", "space_group": "Cm", "property": "orbital make-up of the electronic states", "method": {"name": "r²SCAN, with Löwdin's projections of the states", "program": "our DFT code", "known_error": "In our tests on 61 crystals, our DFT code and VASP agreed within 0.05 eV on a centre and 1 point on a share nine times in ten, but another choice of orbitals often changes a share by 10 to 60% of itself, and typically moves a centre by 0.1 eV, or by 0.3 for an early metal's d and 0.7 for a metal's p."}, "notes": ["Our DFT code projects the states on free atoms' orbitals, made orthogonal by Löwdin's method, and our own script averages over energy, so counts and shares are approximate.", "A shell's centre is the mean energy of the middle 80% of its filled states, over all its element's atoms, and its marks are the means around their 10% and 90% points. Its count includes its share of the bonds, so a formally empty shell has one too.", "What a shell has below the lowest energy that is counted, as in the 2s bands of N, O and F, is left out, so its count can be short.", "Energies are from the valence-band top, and states are counted down to −12 eV, or −17 for Ge 4s. A shell may have gaps between its marks, so its centre is a mean and needn't be a level. Weight in a distant band can pull a mark far out, and the centre too.", "The shares of the highest filled and the lowest empty state are means over any states that are degenerate with them. Those within 0.3 eV can differ, since a flatter band nearby can outweigh that state.", "The empty d shell of Sr is projected on for the shares, and not for the counts.", "The d shell of Sr is wide enough to take in part of the neighbours' states, so its weight in the filled states can be too high.", "The remaining notes are on the crystal's structure and ground state.", "The gap in r²SCAN is typically 20 to 30% too narrow, by our tests."], "caution": "Some of these results are doubtful; see the notes after them.", "values": {"filled_shells": {"Ge 4s": {"electrons_per_atom": 1.0, "centre_eV": -10.29, "lower_mark_eV": -15.8, "upper_mark_eV": -6.3}, "Ge 4p": {"electrons_per_atom": 1.3, "centre_eV": -4.13, "lower_mark_eV": -5.5, "upper_mark_eV": -2.5}, "N 2p": {"electrons_per_atom": 4.8, "centre_eV": -2.06, "lower_mark_eV": -4.8, "upper_mark_eV": -0.6}}, "shares_within_0.3_eV_of_the_valence_band_top_percent": {"N 2p": 92, "Sr 4d": 4, "the rest": 4}, "shares_within_0.3_eV_of_the_conduction_band_bottom_percent": {"N 2p": 16, "Ge 4s": 14, "Ge 4p": 12, "Sr 4d": 3, "the rest": 54}, "shares_of_the_highest_filled_state_percent": {"N 2p": 94, "Sr 4d": 2, "the rest": 3}, "shares_of_the_lowest_empty_state_percent": {"Ge 4s": 14, "Ge 4p": 11, "N 2p": 11, "Sr 4d": 3, "the rest": 62}}, "structure": {"cell": {"a": 11.793, "b": 3.35, "c": 8.39, "beta": 134.57}, "sites": [["Sr", "2a", 0, 0, 0], ["Mg", "2a", 0.1713, 0, 0.8243], ["Mg", "2a", 0.364, 0, 0.5533], ["Mg", "2a", 0.8119, 0, 0.1887], ["Ge", "2a", 0.6254, 0, 0.433], ["N", "2a", 0.2045, 0, 0.6109], ["N", "2a", 0.4122, 0, 0.1815], ["N", "2a", 0.5885, 0, 0.8568], ["N", "2a", 0.7415, 0, 0.3562]], "relaxed_in": "r²SCAN", "starting_structure": "a calculated one from the Materials Project"}, "ground_state": {"method": "r²SCAN", "program": "our DFT code", "energy_above_hull_meV_per_atom": 66, "magnetic_order": "none"}, "notes_on_the_results": {"notes": ["The rest of the states lies in shells that aren't named, such as most elements' outer s, or in no orbital, as between the atoms. At the conduction-band bottom it is so large that the named shells are a poor description. Most metals' empty p shells aren't projected on, so their neighbours' counts and shares take in part of that weight.", "The remaining notes are on the crystal's structure and ground state.", "The crystal lies 66 meV per atom above another structure of this formula, one built by analogy with a form of SrMg₃SiN₄, in space group I4_1/a."]}, "run_times": {"this_property": ["Our DFT code, r²SCAN single point with density of states, 2 runs (9 atoms, 8×8×8 k-mesh, 18×18×18 k-mesh for the density of states): 73 to 99 s each on 16 vCPUs (AMD EPYC).", "Of these, the runs added for the analysis of the shells (methods run: r²SCAN) used 26 vCPU-minutes.", "Of these, the runs added for the analysis of the band edges (methods run: r²SCAN) used 19 vCPU-minutes.", "A calculation may also rest on runs that weren't added for it."]}}